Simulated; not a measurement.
{"formula": "AgGa5Se8", "space_group": "P-42m", "property": "effective masses", "method": {"name": "r²SCAN+rVV10 without spin–orbit coupling or phonons, as the bare bands' conductivity masses, averaged over each edge's carriers at 300 K", "program": "The DFT code and BoltzTraP2 26.3.1", "known_error": "In our tests against HSE06 with spin–orbit coupling, r²SCAN's mean masses were 8% off for the electrons of 12 semiconductors and 13% off for the holes of nine, which were mostly too light."}, "notes": ["A carrier's mass is the harmonic mean over directions.", "The distance to the next band is the least at one k-point, among the states within 0.1 eV of the edge.", "Spin–orbit coupling splits a degenerate valence top, and can make the holes' density-of-states mass lighter.", "The remaining notes are on the crystal's structure and ground state.", "r²SCAN+rVV10 puts Cu's and Ag's filled d levels too high, so such a compound's gap is typically 0.6 to 1.1 eV too narrow, and can close."], "values": {"electron_mass_mₑ": 0.17, "electron_masses_by_direction_mₑ": {"in the ab plane": 0.16, "along c": 0.2}, "electron_density_of_states_mass_mₑ": 0.17, "effective_density_of_conduction_states_at_300_K_per_cm3": 1.7e+18, "conduction_bottom_at": "Γ", "distance_to_the_next_conduction_band_eV": 0.69, "hole_mass_mₑ": 0.98, "hole_masses_by_direction_mₑ": {"in the ab plane": 0.66, "along c": 21}, "hole_density_of_states_mass_mₑ": 3.6, "effective_density_of_valence_states_at_300_K_per_cm3": 1.7e+20, "valence_top_at": "A", "distance_to_the_next_valence_band_eV": 0.0}, "structure": {"cell": {"a": 5.449, "c": 11.534}, "sites": [["Ag", "1a", 0, 0, 0], ["Ga", "1b", 0.5, 0.5, 0.5], ["Ga", "4m", 0, 0.5, 0.2555], ["Se", "4n", 0.232, 0.232, 0.3896], ["Se", "4n", 0.2718, 0.2718, 0.8649]], "relaxed_in": "r²SCAN+rVV10", "starting_structure": "a calculated one, made by putting other elements into a structure from the Materials Project or the Crystallography Open Database and relaxing it with the learned potential PET-OMat"}, "ground_state": {"method": "r²SCAN+rVV10", "program": "dft", "energy_above_hull_meV_per_atom": 6, "magnetic_order": "none"}, "notes_on_the_results": {"notes": ["Two bands meet at the valence top."]}, "run_times": {"this_property": ["r²SCAN+rVV10 single point with band energies, 6 runs (14 atoms, 64 k-points): from 14 s (bands at 26 k-points) to 56 s (bands at 320 k-points) on 16 vCPUs (AMD EPYC), summing to 4.0 min.", "r²SCAN+rVV10 single point with band energies (14 atoms, 64 k-points, bands at 1 k-point): 21 s on 4 vCPUs (AMD EPYC).", "BoltzTraP2, band interpolation and Boltzmann transport (14 atoms, 4 bands, 610 irreducible k-points): 8 s on 4 vCPUs (Intel Xeon).", "Together these used 67 vCPU-minutes."]}}